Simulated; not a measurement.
{"formula": "Ti2AlN", "space_group": "P6_3/mmc", "property": "the elastic constants, and the bulk, shear and Young's moduli, in a hybrid", "method": {"name": "small strains in a hybrid, starting from the crystal as relaxed in B3LYP", "program": "dft", "run_in": "B3LYP", "as_run": ["The DFT code strained the relaxed crystal in B3LYP. Its stresses are corrected for a coarse k-mesh by runs of r²SCAN. r²SCAN has next to no gap there, so that correction is rough. With unscreened exchange a metal's shear constants may be further off."], "in_general": "The crystal is strained slightly along each independent direction, in the hybrid that relaxed it and its own magnetic order. Each cell's atoms are relaxed on a coarse k-mesh, and r²SCAN's change of stress on a fine one corrects for that, except in a magnetic or correlated insulator, or where a strain nearly closes r²SCAN's gap. The moduli are Hill's means at 0 K. The DFT code relaxes the crystal and each strained cell's atoms, and gives the stresses. Our own scripts combine them and fit the constants.", "caveats": ["Those differ slightly, which adds to the error of any difference between the runs, and can by itself fail a check."]}, "caution": "Some of these results are doubtful; see the notes after them.", "structure": {"cell": {"a": 2.994, "c": 13.598}, "sites": [["Ti", "4f", "1/3", "2/3", 0.5861], ["Al", "2c", "1/3", "2/3", 0.25], ["N", "2a", 0, 0, 0]], "relaxed_in": "B3LYP", "starting_structure": "a calculated one from the Materials Project"}, "values": {"bulk_modulus_in_GPa": 163, "shear_modulus_in_GPa": 121, "Young's_modulus_in_GPa": 290}, "notes_on_the_results": {"notes": ["The DFT code strained the relaxed crystal in B3LYP. Its stresses are corrected for a coarse k-mesh by runs of r²SCAN. r²SCAN has next to no gap there, so that correction is rough. With unscreened exchange a metal's shear constants may be further off.", "Elastic constants in GPa (atoms relaxed under strains of about 2%, x along a and y in the plane of a and b): C₁₁ = 327, C₁₂ = 75.7, C₁₃ = 91.5, C₃₃ = 295, C₄₄ = 124.", "A polycrystal, by Hill's mean: bulk modulus 163 GPa, shear modulus 121 GPa, Young's modulus 290 GPa, Poisson's ratio 0.20.", "With 300 k-points on the coarse mesh in place of 162, the bulk and shear moduli are 163 and 120 GPa, and single strains' stiffnesses move by up to 9%.", "Held at the hybrid's lattice and not its own, and with its atoms relaxed, r²SCAN gives a bulk modulus of 161 GPa and a shear modulus of 127 GPa."], "on_the_method": {"caveats": ["With 300 k-points on the coarse mesh in place of 162, the bulk and shear moduli are 163 and 120 GPa, and single strains' stiffnesses move by up to 9%."]}}, "run_times": {"this_calculation": ["r²SCAN relaxation in a fixed cell for the elastic constants, 5 runs (8 atoms, 2,645 k-points): from 6 s (2 steps) to 48 s (4 steps) on 16 vCPUs, summing to 2.2 min.", "B3LYP relaxation in a fixed cell for the elastic constants, 4 runs (8 atoms, 162 k-points): from 33 s (3 steps) to 2.2 min (5 steps) on 16 vCPUs, summing to 5.5 min.", "r²SCAN single point for the elastic constants, 8 runs (8 atoms): from 11 s (162 k-points) to 23 s (300 k-points) on 4 vCPUs (Intel Xeon), summing to 2.1 min.", "r²SCAN single point for the elastic constants, 2 runs (8 atoms, 2,645 k-points): 27 s each on 4 vCPUs (Intel Xeon).", "r²SCAN single point for the elastic constants, 2 runs (8 atoms, 2,645 k-points): 10 to 16 s each on 16 vCPUs.", "B3LYP single point for the elastic constants, 4 runs (8 atoms, 300 k-points): 36 to 93 s each on 16 vCPUs, summing to 4.0 min.", "Together these used 3.4 vCPU-hours."]}}